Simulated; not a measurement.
{"formula": "SrGeO3", "space_group": "R-3", "property": "spin–orbit splittings at the band edges", "method": {"name": "r²SCAN with spin–orbit coupling", "program": "dft", "known_error": "In our tests on 11 semiconductors with no atom heavier than tellurium, r²SCAN's split-off energies were typically 5% under the measured ones (in Carrier and Wei, arXiv:cond-mat/0403409), while its gaps are usually too narrow, and its spin splittings have had only one test against measurement (Sakano et al., arXiv:1205.3005)."}, "notes": ["The bands, and so the gap, were made self-consistent with spin–orbit coupling, with no atom moved.", "The crystal has an inversion, which with time reversal keeps every level twofold, so no band's spins are split.", "Coordinates of k are in the reciprocal axes of the conventional cell.", "The remaining notes are on the crystal's structure and ground state.", "The gap in r²SCAN is typically 20 to 30% too narrow, by our tests."], "caution": "The crystal's structure or ground state is in some doubt; see the notes after the results.", "structure": {"cell": {"a": 5.238, "c": 16.113}, "sites": [["Sr", "6c", 0, 0, 0.1305], ["Ge", "6c", 0, 0, 0.3384], ["O", "18f", 0.0065, 0.4141, 0.9316]], "relaxed_in": "r²SCAN", "starting_structure": "a calculated one from the Open Quantum Materials Database"}, "values": {"r²SCAN_gap_without_the_coupling_eV": 4.26, "r²SCAN_gap_with_the_coupling_eV": 4.26, "valence_top_at": "near k = (0.25, −0.17, 0.92)", "conduction_bottom_at": "Γ", "valence_spin_splitting_meV": 0, "valence_spin_splitting_coefficient_α_eV_Å": 0, "conduction_spin_splitting_meV": 0, "conduction_spin_splitting_coefficient_α_eV_Å": 0}, "measured": ["Measured on SrGeO3 (cubic perovskite, Pm-3m): band gap 2.7 eV.", "Measured on SrGeO3 (cubic perovskite, Pm-3m): band gap 2.8 eV."], "ground_state": {"method": "r²SCAN", "program": "dft", "energy_above_hull_meV_per_atom": 167, "magnetic_order": "none"}, "notes_on_the_results": {"notes": ["Without the coupling, neither edge is a threefold level that lies clear of the other bands, so no split-off energy is given.", "The remaining notes are on the crystal's structure and ground state.", "The crystal lies 167 meV per atom above another structure of this formula, a measured one (COD 1530475) in space group P-1."]}, "run_times": {"this_property": ["r²SCAN+SOC single point with band energies (10 atoms, 81 k-points, with a search for the band edges over many further k-points): 8 s on 16 vCPUs (Intel Xeon)."]}}